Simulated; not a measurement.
{"formula": "Re2Se3S", "space_group": "P-1", "property": "one free layer's structure and bands, and the energy to peel it off the crystal", "method": {"name": "r²SCAN+rVV10, with HSE06 for the gap that is marked so", "program": "dft", "known_error": "In our tests its exfoliation energies lay within the wide scatter of measurements for three crystals and 35% under the one measurement for a fourth, the gaps of 11 monolayers were on average a fifth narrower than tunnelling spectra give on a substrate (which itself narrows them), and the ionisation energies of three dichalcogenides were within 0.15 eV of the usual values on a substrate, so that with the narrow gaps their affinities came out 0.4 to 0.6 eV too large, while wide-gap BN's ionisation energy was 1.5 eV too small. Those tests were all without HSE06."}, "notes": ["Here k is in the reciprocal vectors of the layer's cell.", "The layer's other figures leave out spin–orbit coupling.", "The shortest contact between the crystal's layers is Se–S.", "The layer was relaxed with about 14 Å of vacuum between its images, keeping its symmetry, and wasn't tested for distortions or unstable vibrations. Its cell is converged to about 0.3% by its stress, with any steps made between relaxations in fixed cells.", "The space group and the ground state are the bulk crystal's, as are the sizes of the errors in the later notes, though their warnings about the method hold for the layer too.", "The remaining notes are on the crystal's structure and ground state.", "The gap in r²SCAN+rVV10 is typically 20 to 30% too narrow, by our tests."], "caution": "Some of these results are doubtful; see the notes after them.", "structure": {"free_layer": {"layer_group_in_its_standard_setting": "p-1", "cell": {"a": 6.56, "b": 6.698, "gamma": 118.83}, "columns": ["element", "x", "y", "height_Å"], "atoms": [["Re", 0.5692, 0.818, -0.059], ["Re", 0.9885, 0.7933, -0.019], ["Re", 0.0115, 0.2067, 0.019], ["Re", 0.4309, 0.182, 0.059], ["Se", 0.3171, 0.8962, -1.681], ["Se", 0.3549, 0.4353, -1.443], ["Se", 0.8162, 0.4038, -1.257], ["Se", 0.1839, 0.5962, 1.257], ["Se", 0.6451, 0.5647, 1.443], ["Se", 0.6829, 0.1038, 1.681], ["S", 0.8562, 0.9427, -1.727], ["S", 0.1438, 0.0573, 1.727]], "relaxed_in": "r²SCAN+rVV10"}, "bulk_crystal": {"cell": {"a": 6.56, "b": 6.698, "c": 6.651, "alpha": 91.45, "beta": 104.38, "gamma": 118.83}, "sites": [["Re", "2i", 0.0127, 0.2073, 0.0028], ["Re", "2i", 0.4337, 0.1835, 0.0082], ["Se", "2i", 0.2254, 0.8443, 0.7358], ["Se", "2i", 0.2522, 0.6333, 0.1988], ["Se", "2i", 0.2772, 0.3933, 0.7728], ["S", "2i", 0.2382, 0.1089, 0.2714]], "relaxed_in": "r²SCAN+rVV10", "starting_structure": "a calculated one from the Open Quantum Materials Database"}}, "values": {"exfoliation_energy_meV_per_Å2": 21.2, "exfoliation_energy_meV_per_atom": 68, "layer_band_gap_eV": 1.41, "layer_gap_is_direct": null, "layer_least_direct_gap_eV": 1.44, "layer_least_direct_gap_at": "Γ", "layer_band_gap_hse06_eV": 1.89, "layer_band_gap_with_spin_orbit_eV": 1.32, "layer_ionisation_energy_eV": 5.58, "layer_electron_affinity_eV": 4.16, "layer_magnetic_order": "none", "layer_thickness_between_outermost_nuclei_Å": 3.45, "layer_strain_when_freed_percent": 0.0, "layer_spacing_in_the_crystal_Å": 6.35, "shortest_contact_between_layers_Å": 3.6}, "ground_state": {"method": "r²SCAN+rVV10", "program": "dft", "energy_above_hull_meV_per_atom": 0, "magnetic_order": "none"}, "notes_on_the_results": {"notes": ["The layer's gap comes out indirect, with its valence top at a point near k = (0.08, −0.05) and its conduction bottom at Γ, but by under 0.1 eV, too little for the method to settle.", "In HSE06, by the DFT code, at the same positions and without spin–orbit coupling, the layer's gap is 1.89 eV, direct or nearly so. The crystal's gap in HSE06 is 1.65 eV.", "In the DFT code's r²SCAN+rVV10, the layer's gap is 1.32 eV with spin–orbit coupling and 1.41 eV without."]}, "run_times": {"this_property": ["r²SCAN+rVV10 single point, 8 runs (12 atoms, 80 k-points): 8 to 13 s each on 16 vCPUs (Intel Xeon), summing to 83 s.", "r²SCAN+rVV10 single point, 3 runs (12 atoms, cell with vacuum): from 15 s (12 k-points) to 24 s (16 k-points) on 4 vCPUs (Intel Xeon), summing to 61 s.", "r²SCAN+rVV10 relaxation in a fixed cell, 4 runs (12 atoms, 16 k-points, cell with vacuum, 5 steps): 8 to 12 s each on 16 vCPUs (Intel Xeon), summing to 42 s.", "r²SCAN+rVV10 single point with band energies, 6 runs (12 atoms, 16 k-points, cell with vacuum): from 11 s (bands at 67 k-points) to 27 s (bands at 42 k-points) on 16 vCPUs, summing to 1.9 min.", "HSE06 single point with band energies (12 atoms, 16 k-points, bands at 4 k-points, cell with vacuum): 40 s on 32 vCPUs (Intel Xeon).", "HSE06 single point with band energies (12 atoms, 4×4×4 k-mesh, bands at 6 k-points): 48 s on 16 vCPUs (AMD EPYC).", "r²SCAN+rVV10+SOC single point with band energies (12 atoms, 12 k-points, bands at 16 k-points, cell with vacuum): 29 s on 16 vCPUs (Intel Xeon).", "Together these used 1.8 vCPU-hours."]}}